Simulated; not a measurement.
{"material": "amorphous Hf₁O₁.₇₁N₀.₁₉ on Si", "family": "amorphous insulators on silicon, germanium and other cubic channels", "design": {"channel": "Si", "host": "Hf", "guest": null, "share": 0.5, "nitrogen": 0.1}, "what": "one periodic stack of amorphous Hf₁O₁.₇₁N₀.₁₉ and Si(001), with two interfaces", "formula": "Hf38N8O80Si88", "method": "A stack is periodic, with two abrupt interfaces on Si(001), and has no native oxide, interlayer, hydrogen or fixed charge. The insulator has just enough extra anions to take the electrons of the faces' cut bonds. The insulator was melted and quenched between the faces by the learned potential PET-MAD, with every mass set to 25 u, under restraints that keep the channel whole, its back bonds free of anions, the anions apart and the film unpolarised. Then r²SCAN relaxed it for up to about eight steps at one k-point, with the channel's inner planes held, and lined up the two sides by the potentials at their atoms. The insulator's edges are medians over 6 cells of the glass alone, which PET-MAD quenched and r²SCAN relaxed. They are from PBE0 with 1/ε∞ of exact exchange, in one snapshot of PET-MAD's zero-point and 300 K vibrations. The channel's edges are HSE06's at r²SCAN's lattice, with the valence edge raised as spin–orbit coupling raises r²SCAN's. The code is our DFT code, but for the channel's lattice and spin–orbit shift and the glass's ε∞, which are VASP's.", "check_against_measurements": {"summary": "This method failed its check, against internal photoemission from one group on 12 channels and photoemission from seven groups on silicon. Between channels, a change in the insulator's conduction edge over the channel's valence edge was 0.68 eV off (root mean square), where 0.5 was allowed and predicting no change gives 0.70. A change of insulator was 0.69 eV off for electrons, against 0.64, and 0.87 for holes, against 0.92. Without silica, both were about twice as far off as predicting no change. Against internal photoemission, the conduction edges of insulators other than silica lay 0.5 eV too low on silicon, on average, and 0.5 eV too high on germanium. Barriers for holes were 0.7 eV too high on average, and Al₂O₃'s and HfO₂'s on silicon 0.9 to 2.3 eV too high. Nine of the alloy channels weren't compared, SiGe among them. The channel's gap, which the barrier for electrons subtracts, is unchecked, as are the density, the permittivity and the bonds.", "properties": {}}, "caveats": ["The potential feels no long-range field, and it sets where the ions near the interface end up, and so the interface's dipole. Melting eight pairs again in r²SCAN moved their mean barriers by up to 0.7 eV, and the standard errors leave that out.", "A stack has a gap if r²SCAN gives it over 0.3 eV at its one k-point. The others are averaged in, and the mean is unsound if they are the majority.", "By our own rule, a cell is partly crystallised if its cations' strongest Bragg peak is over half a perfect crystal's. Glassy ones have 0.15 to 0.4 of it, and some lie between.", "The hybrid's gaps of these glasses can miss those of real films by about 2 eV either way. Silica's is 9.9 eV against a measured 8.9 (Afanas'ev and Stesmans, 2000)."], "against_photoemission": "This very pair wasn't compared. In the check's HfO₂ on Si, the insulator's conduction edge over the channel's valence edge is 0.65 eV below the median of 3 series of measurements (whose values span 0.1 eV), and the barrier for holes is 1.12 eV above the median of 6 series of measurements (whose values span 0.6 eV). Nitrogen moves the valence edge, and this design may miss by another amount.", "this_stack": {"electron_barrier_ev": 1.027, "hole_barrier_ev": 3.154, "r2scan_gap_at_one_k_point_ev": 1.227}, "mean_of_all_stacks": {"electron_barrier_ev": 1.387, "hole_barrier_ev": 2.792, "percent_with_a_gap": 100.0}, "partly_crystallised": false, "strongest_bragg_peak_of_the_cations": 0.3, "mean_atom_of_the_channel_faces": {"bonds_to_insulator_anions": 2.0, "bonds_to_insulator_cations": 0.062, "bonds_along_the_face": 0.0, "share_with_under_four_bonds": 0.0}, "largest_force_left_ev_angstrom": 0.04, "quench_ps": 14.1, "structure_from_learned_potential": {"lattice_angstrom": [[10.88, 0.0, 0.0], [0.0, 10.88, 0.0], [0.0, 0.0, 29.832]], "sites_fractional": [["Si", 0.0309, 0.0268, 0.4563], ["Si", 0.2493, 0.239, 0.4532], ["Si", 0.0099, 0.5034, 0.4501], ["Si", 0.2196, 0.7048, 0.4603], ["Si", 0.5024, 0.9949, 0.458], ["Si", 0.8018, 0.2912, 0.4578], ["Si", 0.5323, 0.536, 0.462], ["Si", 0.7361, 0.7451, 0.4555], ["Si", 0.1343, 0.3754, 0.4073], ["Si", 0.3814, 0.1197, 0.41], ["Si", 0.1311, 0.8698, 0.4151], ["Si", 0.3788, 0.6239, 0.4138], ["Si", 0.6372, 0.3844, 0.416], ["Si", 0.8859, 0.134, 0.4118], ["Si", 0.6271, 0.8794, 0.4093], ["Si", 0.876, 0.6307, 0.4099], ["Si", 0.0051, 0.2527, 0.3634], ["Si", 0.2512, 0.9969, 0.3659], ["Si", 0.0018, 0.7558, 0.3657], ["Si", 0.2584, 0.5031, 0.3645], ["Si", 0.507, 0.2558, 0.368], ["Si", 0.7557, 0.0059, 0.3662], ["Si", 0.4988, 0.7521, 0.3658], ["Si", 0.7517, 0.5034, 0.365], ["Si", 0.125, 0.125, 0.3191], ["Si", 0.375, 0.375, 0.3191], ["Si", 0.125, 0.625, 0.3191], ["Si", 0.375, 0.875, 0.3191], ["Si", 0.625, 0.125, 0.3191], ["Si", 0.875, 0.375, 0.3191], ["Si", 0.625, 0.625, 0.3191], ["Si", 0.875, 0.875, 0.3191], ["Si", 0.0, 0.0, 0.2735], ["Si", 0.25, 0.25, 0.2735], ["Si", 0.0, 0.5, 0.2735], ["Si", 0.25, 0.75, 0.2735], ["Si", 0.5, 0.0, 0.2735], ["Si", 0.75, 0.25, 0.2735], ["Si", 0.5, 0.5, 0.2735], ["Si", 0.75, 0.75, 0.2735], ["Si", 0.125, 0.375, 0.2279], ["Si", 0.375, 0.125, 0.2279], ["Si", 0.125, 0.875, 0.2279], ["Si", 0.375, 0.625, 0.2279], ["Si", 0.625, 0.375, 0.2279], ["Si", 0.875, 0.125, 0.2279], ["Si", 0.625, 0.875, 0.2279], ["Si", 0.875, 0.625, 0.2279], ["Si", 0.0, 0.25, 0.1823], ["Si", 0.25, 0.0, 0.1823], ["Si", 0.0, 0.75, 0.1823], ["Si", 0.25, 0.5, 0.1823], ["Si", 0.5, 0.25, 0.1823], ["Si", 0.75, 0.0, 0.1823], ["Si", 0.5, 0.75, 0.1823], ["Si", 0.75, 0.5, 0.1823], ["Si", 0.125, 0.125, 0.1368], ["Si", 0.375, 0.375, 0.1368], ["Si", 0.125, 0.625, 0.1368], ["Si", 0.375, 0.875, 0.1368], ["Si", 0.625, 0.125, 0.1368], ["Si", 0.875, 0.375, 0.1368], ["Si", 0.625, 0.625, 0.1368], ["Si", 0.875, 0.875, 0.1368], ["Si", 0.0068, 0.9974, 0.0883], ["Si", 0.2428, 0.2499, 0.0899], ["Si", 0.006, 0.4914, 0.0885], ["Si", 0.2468, 0.7485, 0.088], ["Si", 0.4971, 0.0045, 0.093], ["Si", 0.7504, 0.2477, 0.0907], ["Si", 0.5034, 0.4998, 0.0891], ["Si", 0.75, 0.7445, 0.0909], ["Si", 0.1224, 0.3626, 0.0375], ["Si", 0.3686, 0.1226, 0.0465], ["Si", 0.1235, 0.869, 0.0364], ["Si", 0.3691, 0.6168, 0.0431], ["Si", 0.6263, 0.3666, 0.0423], ["Si", 0.8785, 0.1261, 0.0455], ["Si", 0.6187, 0.8765, 0.0501], ["Si", 0.8734, 0.6106, 0.0447], ["Si", 0.9799, 0.2416, 0.9873], ["Si", 0.2824, 0.9786, 0.9949], ["Si", 0.9612, 0.7572, 0.9967], ["Si", 0.265, 0.4764, 0.9916], ["Si", 0.4703, 0.2651, 0.0006], ["Si", 0.7642, 0.9802, 0.0063], ["Si", 0.481, 0.7691, 0.0045], ["Si", 0.7798, 0.458, 0.9966], ["Hf", 0.1106, 0.3672, 0.6046], ["O", 0.7729, 0.3221, 0.6933], ["Hf", 0.1132, 0.5894, 0.7068], ["O", 0.5099, 0.1835, 0.9572], ["Hf", 0.1498, 0.6247, 0.5495], ["N", 0.3256, 0.9041, 0.6643], ["O", 0.0295, 0.7661, 0.5649], ["Hf", 0.2481, 0.2931, 0.7081], ["O", 0.1849, 0.621, 0.7704], ["O", 0.5156, 0.7132, 0.7039], ["O", 0.0149, 0.0146, 0.5913], ["O", 0.7329, 0.0421, 0.9577], ["Hf", 0.8411, 0.4161, 0.8925], ["Hf", 0.6292, 0.8724, 0.8455], ["Hf", 0.4491, 0.5408, 0.7324], ["Hf", 0.1071, 0.4892, 0.8163], ["Hf", 0.3598, 0.2628, 0.813], ["O", 0.3175, 0.1146, 0.7717], ["Hf", 0.701, 0.1404, 0.7168], ["O", 0.5894, 0.7005, 0.8697], ["O", 0.2672, 0.7422, 0.5948], ["O", 0.8658, 0.1869, 0.7596], ["O", 0.8012, 0.8234, 0.4957], ["O", 0.7069, 0.4051, 0.8428], ["O", 0.5686, 0.7186, 0.9649], ["O", 0.4295, 0.903, 0.4919], ["O", 0.9214, 0.8306, 0.6354], ["O", 0.305, 0.6081, 0.6918], ["O", 0.6116, 0.1961, 0.7706], ["N", 0.8216, 0.6068, 0.8726], ["O", 0.9535, 0.6988, 0.9464], ["O", 0.5005, 0.7459, 0.593], ["Hf", 0.1232, 0.8606, 0.6185], ["O", 0.1109, 0.1885, 0.7253], ["Hf", 0.9078, 0.026, 0.7976], ["O", 0.8534, 0.8631, 0.9937], ["N", 0.4974, 0.2306, 0.8573], ["O", 0.2707, 0.7391, 0.5116], ["Hf", 0.1281, 0.1102, 0.5477], ["O", 0.4732, 0.9599, 0.8719], ["Hf", 0.9178, 0.6379, 0.619], ["N", 0.9147, 0.3989, 0.4763], ["O", 0.0789, 0.661, 0.8439], ["Hf", 0.8909, 0.1408, 0.6168], ["O", 0.7953, 0.5277, 0.7666], ["O", 0.2335, 0.241, 0.5788], ["O", 0.2688, 0.0443, 0.9433], ["O", 0.9349, 0.5289, 0.681], ["O", 0.5127, 0.9045, 0.7891], ["O", 0.5241, 0.2619, 0.5777], ["Hf", 0.7589, 0.5508, 0.704], ["Hf", 0.2103, 0.0094, 0.7173], ["O", 0.0415, 0.9671, 0.7556], ["Hf", 0.6328, 0.6089, 0.5779], ["O", 0.2025, 0.537, 0.9506], ["O", 0.9969, 0.2678, 0.6507], ["N", 0.9988, 0.5059, 0.5769], ["Hf", 0.3865, 0.7344, 0.6514], ["Hf", 0.3847, 0.864, 0.5545], ["O", 0.9847, 0.4067, 0.8544], ["O", 0.7306, 0.5096, 0.9475], ["O", 0.7624, 0.2725, 0.5988], ["O", 0.7674, 0.8507, 0.8955], ["Hf", 0.3928, 0.3749, 0.5518], ["Hf", 0.9521, 0.3017, 0.7167], ["O", 0.9979, 0.2445, 0.5649], ["O", 0.742, 0.038, 0.8402], ["O", 0.6267, 0.652, 0.4758], ["Hf", 0.6955, 0.5851, 0.819], ["O", 0.5729, 0.1996, 0.6662], ["Hf", 0.9505, 0.7508, 0.8807], ["O", 0.2472, 0.3889, 0.832], ["Hf", 0.8482, 0.0597, 0.9078], ["Hf", 0.1189, 0.0555, 0.8958], ["O", 0.5779, 0.0842, 0.4913], ["Hf", 0.3444, 0.9677, 0.8145], ["Hf", 0.6248, 0.3572, 0.6359], ["O", 0.5818, 0.4686, 0.6954], ["O", 0.9932, 0.9919, 0.5081], ["O", 0.3159, 0.1483, 0.6773], ["N", 0.7603, 0.2423, 0.5095], ["O", 0.942, 0.8488, 0.8203], ["O", 0.8435, 0.0653, 0.674], ["O", 0.368, 0.3703, 0.7503], ["O", 0.7384, 0.539, 0.6306], ["O", 0.2645, 0.8763, 0.761], ["O", 0.5272, 0.5681, 0.7885], ["Hf", 0.1091, 0.7925, 0.7914], ["O", 0.488, 0.0041, 0.5865], ["O", 0.0198, 0.7431, 0.7295], ["Hf", 0.9152, 0.8834, 0.7008], ["O", 0.2494, 0.4797, 0.5732], ["O", 0.0951, 0.679, 0.6457], ["O", 0.7861, 0.2305, 0.8899], ["O", 0.3875, 0.8744, 0.9833], ["O", 0.7821, 0.7263, 0.5784], ["O", 0.7785, 0.9616, 0.7455], ["Hf", 0.4274, 0.1122, 0.9053], ["Hf", 0.8583, 0.3812, 0.5421], ["N", 0.1115, 0.5961, 0.4809], ["O", 0.994, 0.1037, 0.8481], ["O", 0.3202, 0.2953, 0.4964], ["O", 0.9968, 0.9243, 0.9073], ["O", 0.7211, 0.4956, 0.5403], ["O", 0.3746, 0.3703, 0.9822], ["O", 0.2805, 0.1271, 0.8588], ["O", 0.8823, 0.3603, 0.9707], ["O", 0.4754, 0.4964, 0.511], ["O", 0.1938, 0.9013, 0.8435], ["Hf", 0.7013, 0.6865, 0.9221], ["O", 0.51, 0.4802, 0.6038], ["Hf", 0.6675, 0.2256, 0.8337], ["Hf", 0.8753, 0.8779, 0.5529], ["Hf", 0.6258, 0.8363, 0.7375], ["O", 0.1444, 0.1339, 0.4764], ["O", 0.7744, 0.0261, 0.5747], ["O", 0.0668, 0.4251, 0.7491], ["O", 0.2314, 0.966, 0.5673], ["Hf", 0.646, 0.1445, 0.5475], ["O", 0.1821, 0.4152, 0.6663], ["Hf", 0.4579, 0.0447, 0.6506], ["N", 0.0063, 0.1543, 0.9404], ["O", 0.5832, 0.9823, 0.6956], ["O", 0.7014, 0.7669, 0.7956], ["O", 0.7691, 0.74, 0.7027], ["O", 0.0819, 0.957, 0.6742]]}, "structure_after_r2scan": {"lattice_angstrom": [[10.88, 0.0, 0.0], [0.0, 10.88, 0.0], [0.0, 0.0, 29.832]], "sites_fractional": [["Si", 0.0297, 0.0257, 0.4563], ["Si", 0.2472, 0.2383, 0.4532], ["Si", 0.0074, 0.5022, 0.4505], ["Si", 0.2166, 0.7032, 0.461], ["Si", 0.4976, 0.9934, 0.4579], ["Si", 0.7994, 0.2897, 0.4575], ["Si", 0.5309, 0.5364, 0.4628], ["Si", 0.734, 0.7429, 0.455], ["Si", 0.1325, 0.3751, 0.4079], ["Si", 0.379, 0.1194, 0.4102], ["Si", 0.1294, 0.868, 0.4156], ["Si", 0.3767, 0.6234, 0.4148], ["Si", 0.635, 0.3841, 0.4166], ["Si", 0.8845, 0.1328, 0.412], ["Si", 0.6248, 0.8786, 0.4099], ["Si", 0.8746, 0.6294, 0.4101], ["Si", 0.0046, 0.2517, 0.3634], ["Si", 0.2497, 0.9958, 0.3658], ["Si", 0.0002, 0.7544, 0.3655], ["Si", 0.2576, 0.5019, 0.3646], ["Si", 0.5058, 0.2552, 0.3678], ["Si", 0.7543, 0.0042, 0.3661], ["Si", 0.4976, 0.7509, 0.3658], ["Si", 0.7503, 0.5026, 0.365], ["Si", 0.125, 0.125, 0.3191], ["Si", 0.375, 0.375, 0.3191], ["Si", 0.125, 0.625, 0.3191], ["Si", 0.375, 0.875, 0.3191], ["Si", 0.625, 0.125, 0.3191], ["Si", 0.875, 0.375, 0.3191], ["Si", 0.625, 0.625, 0.3191], ["Si", 0.875, 0.875, 0.3191], ["Si", 0.0, 0.0, 0.2735], ["Si", 0.25, 0.25, 0.2735], ["Si", 0.0, 0.5, 0.2735], ["Si", 0.25, 0.75, 0.2735], ["Si", 0.5, 0.0, 0.2735], ["Si", 0.75, 0.25, 0.2735], ["Si", 0.5, 0.5, 0.2735], ["Si", 0.75, 0.75, 0.2735], ["Si", 0.125, 0.375, 0.2279], ["Si", 0.375, 0.125, 0.2279], ["Si", 0.125, 0.875, 0.2279], ["Si", 0.375, 0.625, 0.2279], ["Si", 0.625, 0.375, 0.2279], ["Si", 0.875, 0.125, 0.2279], ["Si", 0.625, 0.875, 0.2279], ["Si", 0.875, 0.625, 0.2279], ["Si", 0.0, 0.25, 0.1823], ["Si", 0.25, 0.0, 0.1823], ["Si", 0.0, 0.75, 0.1823], ["Si", 0.25, 0.5, 0.1823], ["Si", 0.5, 0.25, 0.1823], ["Si", 0.75, 0.0, 0.1823], ["Si", 0.5, 0.75, 0.1823], ["Si", 0.75, 0.5, 0.1823], ["Si", 0.125, 0.125, 0.1368], ["Si", 0.375, 0.375, 0.1368], ["Si", 0.125, 0.625, 0.1368], ["Si", 0.375, 0.875, 0.1368], ["Si", 0.625, 0.125, 0.1368], ["Si", 0.875, 0.375, 0.1368], ["Si", 0.625, 0.625, 0.1368], ["Si", 0.875, 0.875, 0.1368], ["Si", 0.0046, 0.9993, 0.0888], ["Si", 0.2407, 0.2519, 0.0904], ["Si", 0.0043, 0.4931, 0.0891], ["Si", 0.246, 0.7498, 0.088], ["Si", 0.4948, 0.0068, 0.0937], ["Si", 0.7481, 0.2503, 0.0911], ["Si", 0.501, 0.5025, 0.0894], ["Si", 0.7477, 0.7478, 0.0914], ["Si", 0.1206, 0.3658, 0.0384], ["Si", 0.3671, 0.1255, 0.0474], ["Si", 0.1205, 0.8722, 0.0365], ["Si", 0.3683, 0.6195, 0.0431], ["Si", 0.6234, 0.37, 0.0427], ["Si", 0.8768, 0.1297, 0.0464], ["Si", 0.6162, 0.8808, 0.0509], ["Si", 0.8716, 0.6151, 0.0457], ["Si", 0.976, 0.2488, 0.9898], ["Si", 0.2806, 0.9814, 0.9966], ["Si", 0.9541, 0.7636, 0.9977], ["Si", 0.261, 0.4803, 0.9937], ["Si", 0.4665, 0.2692, 0.0017], ["Si", 0.7593, 0.9875, 0.0079], ["Si", 0.48, 0.7732, 0.006], ["Si", 0.7766, 0.4651, 0.9984], ["Hf", 0.107, 0.3643, 0.6053], ["O", 0.7665, 0.3282, 0.6928], ["Hf", 0.1059, 0.5949, 0.7082], ["O", 0.505, 0.188, 0.9575], ["Hf", 0.145, 0.6228, 0.5503], ["N", 0.3196, 0.9069, 0.664], ["O", 0.0226, 0.7634, 0.5659], ["Hf", 0.2492, 0.2956, 0.7095], ["O", 0.1793, 0.6314, 0.771], ["O", 0.508, 0.7202, 0.7053], ["O", 0.0107, 0.0129, 0.5915], ["O", 0.731, 0.0526, 0.9593], ["Hf", 0.8339, 0.4258, 0.8942], ["Hf", 0.6234, 0.8814, 0.8472], ["Hf", 0.4426, 0.5486, 0.7345], ["Hf", 0.0981, 0.4996, 0.8174], ["Hf", 0.347, 0.2752, 0.816], ["O", 0.3081, 0.1288, 0.7732], ["Hf", 0.6968, 0.148, 0.7166], ["O", 0.5911, 0.7131, 0.8729], ["O", 0.2591, 0.7398, 0.5962], ["O", 0.8671, 0.1935, 0.757], ["O", 0.7995, 0.8222, 0.4951], ["O", 0.6972, 0.4172, 0.8454], ["O", 0.5698, 0.7253, 0.9664], ["O", 0.4238, 0.9022, 0.4922], ["O", 0.9133, 0.8306, 0.6362], ["O", 0.2979, 0.6114, 0.6925], ["O", 0.6169, 0.2056, 0.7716], ["N", 0.818, 0.6179, 0.8732], ["O", 0.9364, 0.7077, 0.9467], ["O", 0.4935, 0.7453, 0.593], ["Hf", 0.1168, 0.8602, 0.6189], ["O", 0.1076, 0.1974, 0.7249], ["Hf", 0.9017, 0.0371, 0.7975], ["O", 0.8452, 0.8684, 0.9941], ["N", 0.4883, 0.2389, 0.8576], ["O", 0.267, 0.7368, 0.5127], ["Hf", 0.124, 0.1077, 0.5476], ["O", 0.4681, 0.9706, 0.873], ["Hf", 0.9095, 0.6374, 0.6192], ["N", 0.9106, 0.3983, 0.4765], ["O", 0.075, 0.6721, 0.8444], ["Hf", 0.8848, 0.1379, 0.6157], ["O", 0.7836, 0.5395, 0.768], ["O", 0.2293, 0.2372, 0.5802], ["O", 0.2628, 0.0482, 0.9451], ["O", 0.9265, 0.5298, 0.6832], ["O", 0.5055, 0.9118, 0.7901], ["O", 0.5195, 0.262, 0.5777], ["Hf", 0.7494, 0.5573, 0.7053], ["Hf", 0.202, 0.0155, 0.7162], ["O", 0.0358, 0.9754, 0.7559], ["Hf", 0.6259, 0.6082, 0.5766], ["O", 0.1967, 0.5404, 0.9527], ["O", 0.9883, 0.2674, 0.6498], ["N", 0.9939, 0.504, 0.5784], ["Hf", 0.3814, 0.7359, 0.6517], ["Hf", 0.3786, 0.8626, 0.5543], ["O", 0.9766, 0.4168, 0.8557], ["O", 0.7304, 0.5195, 0.9491], ["O", 0.7573, 0.2705, 0.5993], ["O", 0.7661, 0.8663, 0.8962], ["Hf", 0.3889, 0.3749, 0.552], ["Hf", 0.9494, 0.3124, 0.7148], ["O", 0.9944, 0.2426, 0.5648], ["O", 0.7354, 0.0487, 0.8407], ["O", 0.6266, 0.6507, 0.478], ["Hf", 0.687, 0.5971, 0.8214], ["O", 0.5649, 0.2063, 0.6671], ["Hf", 0.9484, 0.7621, 0.8807], ["O", 0.2386, 0.4042, 0.8353], ["Hf", 0.842, 0.0665, 0.9081], ["Hf", 0.1123, 0.0687, 0.8987], ["O", 0.5707, 0.0831, 0.492], ["Hf", 0.3393, 0.9796, 0.8142], ["Hf", 0.6227, 0.36, 0.6362], ["O", 0.5745, 0.475, 0.6973], ["O", 0.9908, 0.9911, 0.5083], ["O", 0.3125, 0.1507, 0.6782], ["N", 0.7572, 0.2405, 0.5094], ["O", 0.938, 0.8601, 0.8209], ["O", 0.8355, 0.0665, 0.6733], ["O", 0.36, 0.3806, 0.7531], ["O", 0.7308, 0.5449, 0.6317], ["O", 0.2602, 0.8877, 0.7604], ["O", 0.5179, 0.5811, 0.7905], ["Hf", 0.1049, 0.8033, 0.7914], ["O", 0.4818, 0.0027, 0.5869], ["O", 0.0124, 0.75, 0.7303], ["Hf", 0.9055, 0.8874, 0.7009], ["O", 0.2446, 0.4775, 0.5743], ["O", 0.0853, 0.6807, 0.6472], ["O", 0.7793, 0.2399, 0.8911], ["O", 0.3852, 0.8776, 0.9846], ["O", 0.7764, 0.7249, 0.5778], ["O", 0.7712, 0.9689, 0.7465], ["Hf", 0.4186, 0.1206, 0.9063], ["Hf", 0.8567, 0.3785, 0.5419], ["N", 0.1084, 0.5952, 0.4818], ["O", 0.9844, 0.1096, 0.8498], ["O", 0.3158, 0.2952, 0.4971], ["O", 0.9957, 0.9328, 0.9091], ["O", 0.7172, 0.4892, 0.543], ["O", 0.3705, 0.3736, 0.9833], ["O", 0.2703, 0.1399, 0.8611], ["O", 0.8784, 0.3668, 0.9735], ["O", 0.4754, 0.4984, 0.5128], ["O", 0.1924, 0.9085, 0.8426], ["Hf", 0.7078, 0.7001, 0.9257], ["O", 0.5049, 0.481, 0.6053], ["Hf", 0.6602, 0.2371, 0.8356], ["Hf", 0.8703, 0.8762, 0.5522], ["Hf", 0.6175, 0.845, 0.7387], ["O", 0.1425, 0.1324, 0.4765], ["O", 0.7692, 0.0244, 0.5741], ["O", 0.0568, 0.4347, 0.7516], ["O", 0.2263, 0.964, 0.5676], ["Hf", 0.6414, 0.1445, 0.5469], ["O", 0.1721, 0.413, 0.6685], ["Hf", 0.4523, 0.0479, 0.6503], ["N", 0.0008, 0.1643, 0.9418], ["O", 0.5758, 0.9893, 0.6965], ["O", 0.6951, 0.7775, 0.7969], ["O", 0.7603, 0.7468, 0.7042], ["O", 0.0749, 0.9578, 0.6745]]}, "definitions": "The barrier for holes is the channel's valence edge less the insulator's, and that for electrons is the insulator's conduction edge less the channel's. By our own rule, the glass's valence edge passes over one filled level for every 20 anions, which in oxides usually puts it 0.2 to 0.7 eV under the highest, and with nitrogen can put it further. Its conduction edge passes over up to as many empty levels that are spread over fewer than ten atoms.", "run_times": ["r²SCAN and HSE06 on the channel's crystal in our DFT code (8 atoms): 26 s on 16 vCPUs (Intel Xeon).", "melt, quench and vibrations of the glass with PET-MAD, 6 runs (99 atoms): 1,754 to 2,446 s each on 4 vCPUs (AMD EPYC).", "r²SCAN relaxation of the glass in our DFT code, 6 runs (99 atoms): 129 to 827 s each on 16 vCPUs (AMD EPYC, Intel Xeon).", "levels of the glass in our DFT code, once with HSE06 and twice with dielectric-dependent PBE0, 6 runs (99 atoms): 423 to 873 s each on 16 vCPUs (AMD EPYC, Intel Xeon).", "melt and quench of the insulator on the channel with PET-MAD, 10 runs (214 atoms): 579 to 1,509 s each on 16 vCPUs (AMD EPYC, Intel Xeon).", "r²SCAN relaxation of the stack in our DFT code, 10 runs (214 atoms): 140 to 484 s each on 16 vCPUs (AMD EPYC, Intel Xeon)."]}